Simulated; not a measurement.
{"formula": "Rb3AlH6", "space_group": "Fm-3m", "property": "refractive index and optical absorption", "method": {"name": "r²SCAN by independent particles, moved to HSE06's gap, without excitons, local fields, phonons or spin–orbit coupling", "program": "dft", "known_error": "In our tests on 54 crystals with direct gaps over 1.2 eV, it missed the refractive index measured below the gap by 3% on average, while Abbe numbers were about a quarter too high, and absorption near the edge was often only half the measured."}, "notes": ["The onsets share the error of HSE06's gap. In our tests on 150 semiconductors to which it gave 1 to 4 eV, HSE06 missed the measured gap by 0.3 eV on average, and was up to about 1 eV too narrow in ionic ones.", "The remaining notes are on the crystal's structure and ground state.", "The gap in r²SCAN is typically 20 to 30% too narrow, by our tests."], "caution": "The crystal's structure or ground state is in some doubt; see the notes after the results.", "structure": {"cell": {"a": 8.805}, "sites": [["Rb", "4a", 0, 0, 0], ["Rb", "8c", 0.25, 0.25, 0.25], ["Al", "4b", 0.5, 0.5, 0.5], ["H", "24e", 0.2995, 0, 0]], "relaxed_in": "r²SCAN", "starting_structure": "a calculated one from the Alexandria database"}, "values": {"refractive_index_at_long_wavelengths": 1.71, "electronic_permittivity": 2.92, "refractive_index_at_589_nm": 1.75, "abbe_number": 26, "onset_of_direct_absorption_at_1_per_μm_eV": 4.51, "onset_above_band_gap_eV": 0.74, "onset_of_direct_absorption_at_10_per_μm_eV": 4.99, "direct_absorption_at_589_nm_per_μm": 0, "efficiency_of_an_ideal_solar_cell_0.5_μm_thick_by_direct_absorption_percent": 0.0}, "ground_state": {"method": "r²SCAN", "program": "dft", "energy_above_hull_meV_per_atom": 10, "magnetic_order": "none"}, "notes_on_the_results": {"notes": ["Every transition is moved up by 0.55 eV, which makes the least direct gap 4.17 eV, as in HSE06. The band gap in HSE06 is 3.77 eV, and without phonons nothing is absorbed between the two.", "The transition across r²SCAN's least direct gap, at X, is forbidden or nearly so: its Kane energy 2|p|²/m is under 0.01 eV. The first transition at that point whose mean Kane energy is 1 eV or more lies 1.74 eV higher.", "Direct absorption that is under 1 per μm, but can still matter in a thick piece, begins at the least direct gap of 4.17 eV.", "Up to 11 eV, the mean ε₂, smoothed by 0.1 eV, has peaks of 0.59 at 5.0 eV, 4.2 at 6.3 eV, 5.4 at 7.2 eV and 1.5 at 10.5 eV.", "The remaining notes are on the crystal's structure and ground state.", "Learned potentials relaxed some other structures of this formula and put them higher, and DFT didn't calculate them, so one may still be lower."]}, "run_times": {"this_property": ["HSE06 single point with band energies (10 atoms, 3×3×3 k-mesh, bands at 4 k-points): 8 s on 16 vCPUs (Intel Xeon).", "r²SCAN single point with independent-particle optics (10 atoms, 5×5×5 k-mesh, 53 bands, k·p interpolation between the k-points): 19 s on 4 vCPUs (Intel Xeon).", "r²SCAN single point with independent-particle optics (10 atoms, 5×5×5 k-mesh, 1 k-point for the optics, 20 empty bands): 7 s on 4 vCPUs (Intel Xeon).", "Together these used 3.9 vCPU-minutes."]}}